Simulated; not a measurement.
{"formula": "BaMgH3F", "space_group": "Cmcm", "property": "relaxed structure and formation energy", "method": {"name": "r²SCAN", "program": "dft", "known_error": "On compounds other than oxides and halides in our tests, it missed measured formation enthalpies by 0.06 eV per atom and volumes by 1.6% on average. Its competing phases and elements may have used any of our builds. Put on one zero, their energies agreed within 0.13 meV per atom in nine of ten, but about one magnetic run in fifty ended in another state."}, "notes": ["A learned potential took the relaxation's first steps, and DFT finished it. No distortion of lower symmetry was looked for, except any that an order of spins or orbitals brings, so the crystal may be unstable against one.", "The hull is built from a list of measured and predicted phases of these elements, in the same method. Most of those were relaxed by a learned potential and then loosely by DFT, which in a few left the potential's cell as it was.", "The formation energy leaves out zero-point energy, which matters with so much hydrogen.", "A label such as H1 counts that element's sites, in the structure's order.", "The formation energy is relative to bcc Ba, hcp Mg, H₂ molecules and F₂ molecules.", "Our list of phases has no other structure of this formula, so none was compared.", "The gap in r²SCAN is typically 20 to 30% too narrow, by our tests."], "values": {"formation_energy_eV_per_atom": -1.364, "energy_above_hull_meV_per_atom": 24, "cohesive_energy_eV_per_atom": 3.3, "band_gap_eV": 2.23, "gap_is_direct": false, "least_direct_gap_eV": 2.7, "density_g_per_cm3": 3.79, "volume_Å3_per_atom": 13.42, "magnetic_order": "none", "dimensions_of_bonding": 3, "is_polar": false, "nearest_neighbours_Å": {"Mg–H": 1.87, "Mg–F": 2.09, "Ba–H": 2.65}, "neighbours": {"Ba": "10 H (4 at 2.65, 2 at 2.74 and 4 at 3.13 Å) and 3 F (2 at 2.92 and 1 at 3.01 Å)", "Mg": "4 H (2 at 1.87 and 2 at 1.93 Å) and 2 F at 2.09 Å (F–Mg–F 170°) [MgH₄F₂ octahedron, angles 86 to 94°]", "H1": "2 Mg at 1.93 Å (180° apart) and 4 Ba at 3.13 Å", "H2": "1 Mg at 1.87 Å and 3 Ba (2 at 2.65 and 1 at 2.74 Å)", "F": "2 Mg at 2.09 Å (170° apart) and 3 Ba (2 at 2.92 and 1 at 3.01 Å)"}, "shortest_distances_of_other_pairs_Å": {"Ba–Mg": 3.55, "Mg–Mg": 3.86}, "lowest_mixture_of_other_formulas": [{"formula": "Ba2MgH6", "space_group": "P-3m1", "share_of_atoms": 0.479, "formation_energy_eV_per_atom": -0.571, "structure_is_from": "the Materials Project"}, {"formula": "Ba6Mg7H26", "space_group": "Immm", "share_of_atoms": 0.271, "formation_energy_eV_per_atom": -0.494, "structure_is_from": "the Materials Project"}, {"formula": "Ba2Mg7F18", "space_group": "P-1", "share_of_atoms": 0.25, "formation_energy_eV_per_atom": -3.922, "structure_is_by_analogy": true}], "energy_above_that_mixture_meV_per_atom": 24}, "structure": {"cell": {"a": 4.163, "b": 13.703, "c": 5.647}, "sites": [["Ba", "4c", 0, 0.3636, 0.25], ["Mg", "4c", 0, 0.096, 0.25], ["H", "4a", 0, 0, 0], ["H", "8f", 0, 0.1899, 0.0093], ["F", "4c", 0, 0.5831, 0.25]], "relaxed_in": "r²SCAN", "before_relaxation": {"source": "a calculated one, made by putting other elements into a structure from the Materials Project or the Crystallography Open Database and relaxing it with the learned potential PET-OMat", "space_group": "Cmcm", "cell": {"a": 4.215, "b": 13.697, "c": 5.678}, "sites": [["Ba", "4c", 0, 0.3632, 0.25], ["Mg", "4c", 0, 0.0963, 0.25], ["H", "4a", 0, 0, 0], ["H", "8f", 0, 0.1908, 0.0075], ["F", "4c", 0, 0.5815, 0.25]]}}, "notes_on_the_results": {"notes": ["Through its 10 H and 3 F, Ba shares faces with 4 Ba and 6 Mg, edges with 4 Ba and 1 Mg, and corners with 6 Ba. Through its 4 H and 2 F, Mg shares faces with 6 Ba, an edge with 1 Ba, and corners with 4 Mg (Mg–H/F–Mg 170 to 180°).", "No moments survive from a start with parallel spins.", "The band gap is indirect, from the zone-boundary point k = (0, 1, 0) to Γ. The least direct gap lies at a point near k = (0, 0.36, 0). Here k is in the reciprocal axes of the conventional cell."]}, "run_times": {"relaxation_and_ground_state": ["The learned potential PET-MAD, first guess at the structure, which DFT may not use (12 atoms): 14 s on 4 vCPUs (Intel Xeon).", "r²SCAN single point, 2 runs (12 atoms): 8 s (240 k-points) and 20 s (72 k-points, spin-polarised) on 4 vCPUs (Intel Xeon).", "r²SCAN relaxation (12 atoms, 72 k-points, 5 steps): 8 s on 4 vCPUs (Intel Xeon).", "r²SCAN single point with band energies, 2 runs (12 atoms, 72 k-points): 9 s (bands at 16 k-points) and 13 s (bands at 82 k-points) on 4 vCPUs (Intel Xeon).", "Together these used 4.8 vCPU-minutes."]}}